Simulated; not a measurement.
{"formula": "ScMg2Ni", "space_group": "Cmcm", "property": "Bader charges", "method": {"name": "r²SCAN, with Bader's analysis of the density", "program": "our DFT code", "known_error": "In our tests on over 100 crystals, our DFT code's and VASP's mean charges of an element differed by 0.01 e in the median, and by about 0.3 e at most, in perchlorates, where our DFT code's match a calculation with all the electrons."}, "notes": ["A Bader charge is not an oxidation state: in a salt it's usually smaller, and in an alloy it also counts how the atoms share the space.", "Our own script averages the atoms' charges, and gives any maximum of the density on a bond between two like atoms of a non-metal or metalloid to those atoms.", "Electrons between the atoms, as in an electride, count as an atom's unless the density has a maximum there."], "caution": "Some of these results are doubtful; see the notes after them.", "values": {"mean_charges_e": {"Sc": 1.3, "Mg": null, "Ni": -3.36}, "mean_basin_volumes_Å3": {"Sc": 14.5, "Mg": 10.3, "Ni": 38.7}, "electrons_outside_the_atoms_per_formula_unit": null}, "structure": {"cell": {"a": 3.502, "b": 10.128, "c": 8.562}, "sites": [["Sc", "4c", 0, 0.0732, 0.25], ["Mg", "8f", 0, 0.3566, 0.0561], ["Ni", "4c", 0, 0.7528, 0.25]], "relaxed_in": "r²SCAN", "starting_structure": "a guess, made by putting other elements into a known structure and scaling its cell"}, "ground_state": {"method": "r²SCAN", "program": "our DFT code", "energy_above_hull_meV_per_atom": 66, "magnetic_order": "none"}, "notes_on_the_results": {"notes": ["The density has maxima away from the nuclei, whose 0.20 electrons per formula unit belong to no atom.", "Some are so faint that a small change of the density could remove them. Mg has +1.13 e with them and about +1.03 without, so its charge is not settled.", "The basins leave out 3% of the cell, where the density is under 0.001 electrons per bohr³ or belongs to no atom.", "The remaining notes are on the crystal's structure and ground state.", "Another structure of this formula, one from Alexandria in space group I4/mmm, lies 18 meV per atom below the crystal."]}, "run_times": {"this_property": ["Our DFT code, r²SCAN single point with Bader charges (8 atoms, 600 k-points): 45 s on 4 vCPUs (Intel Xeon)."]}}